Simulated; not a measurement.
{"formula": "Y3Ag2Ga4", "space_group": "C2/m", "property": "electric field gradients and quadrupole couplings", "method": {"name": "r²SCAN", "program": "dft", "known_error": "In our tests on 74 crystals, 83 quadrupole couplings of various elements lay typically 10% from the measured ones, and within 25% four times in five, though small ones can be far off."}, "notes": ["The gradients are for atoms at rest. Vzz is the tensor's principal value of largest size. A coupling is the size of eQVzz/h, for the isotope's tabulated quadrupole moment Q (Stone, IAEA, INDC(NDS)-0833, 2021). A site's number counts its element's sites in the structure's order."], "caution": "Some of these results are doubtful; see the notes after them.", "structure": {"cell": {"a": 10.646, "b": 4.506, "c": 8.488, "beta": 113.02}, "sites": [["Y", "2a", 0, 0, 0], ["Y", "4i", 0.33, 0, 0.3405], ["Ag", "4i", 0.3955, 0, 0.728], ["Ga", "4i", 0.0331, 0, 0.3697], ["Ga", "4i", 0.2584, 0, 0.9247]], "relaxed_in": "r²SCAN", "starting_structure": "a calculated one from the Alexandria database"}, "values": {"sites": {"Y1": {"Vzz_1e21_V_per_m2": -2.8, "asymmetry": 0.4}, "Y2": {"Vzz_1e21_V_per_m2": -3.36, "asymmetry": 0.59}, "Ag": {"Vzz_1e21_V_per_m2": 14.6, "asymmetry": 0.08}, "Ga1": {"Vzz_1e21_V_per_m2": 7.43, "asymmetry": 0.47, "Vzz_axis": "at 79° to its shortest bond (to Ga)", "isotope": "69Ga", "quadrupole_coupling_size_MHz": 30.7, "highest_NQR_line_MHz": 15.9}, "Ga2": {"Vzz_1e21_V_per_m2": -5.67, "asymmetry": 0.95, "Vzz_axis": "towards a neighbouring Ag", "isotope": "69Ga", "quadrupole_coupling_size_MHz": 23.4, "highest_NQR_line_MHz": 13.4}}}, "ground_state": {"method": "r²SCAN", "program": "dft", "energy_above_hull_meV_per_atom": 24, "magnetic_order": "none"}, "notes_on_the_results": {"notes": ["By Löwdin's projections, Ga1's p orbital along the axis of Vzz holds 0.77 electrons, and the two across it 0.93 each on average; Ga2's p orbital along the axis of Vzz holds 0.93 electrons, and the two across it 0.76 each on average. These counts move charge from anions to cations, so they compare only between sites with like neighbours, and to about 0.03 electron. In our tests an imbalance of under 0.2 electron followed the gradient poorly.", "At Y1, Y2 and Ag, a coarser mesh of k-points may change the gradient by up to a quarter, or by 0.04 × 10²¹ V/m² where it is small.", "Where the asymmetry is near 1, Vzz's sign and axis say little."]}, "run_times": {"this_property": ["r²SCAN single point with electric field gradients, 2 runs (9 atoms): 18 s (980 k-points) and 39 s (2,268 k-points) on 16 vCPUs (AMD EPYC).", "r²SCAN single point (9 atoms, 480 k-points): 15 s on 16 vCPUs (AMD EPYC).", "Together these used 19 vCPU-minutes."]}}